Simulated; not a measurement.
{"formula": "MgPtZn", "space_group": "Amm2", "property": "Bader charges", "method": {"name": "r²SCAN, with Bader's analysis of the density", "program": "our DFT code", "known_error": "In our tests on over 100 crystals, our DFT code's and VASP's mean charges of an element differed by 0.01 e in the median, and by about 0.3 e at most, in perchlorates, where our DFT code's match a calculation with all the electrons."}, "notes": ["Sites are numbered by element in the order of the structure's list, and are given only where an element's atoms differ by 0.05 e or more.", "A Bader charge is not an oxidation state: in a salt it's usually smaller, and in an alloy it also counts how the atoms share the space.", "Our own script averages the atoms' charges, and gives any maximum of the density on a bond between two like atoms of a non-metal or metalloid to those atoms.", "Electrons between the atoms, as in an electride, count as an atom's unless the density has a maximum there.", "The values leave out spin–orbit coupling."], "structure": {"cell": {"a": 4.07, "b": 3.627, "c": 12.377}, "sites": [["Mg", "2a", 0, 0, 0], ["Mg", "2b", 0.5, 0, 0.1826], ["Pt", "2a", 0, 0, 0.33], ["Pt", "2b", 0.5, 0, 0.5193], ["Zn", "2a", 0, 0, 0.6732], ["Zn", "2b", 0.5, 0, 0.8563]], "relaxed_in": "r²SCAN", "starting_structure": "a calculated one from the Open Quantum Materials Database"}, "values": {"mean_charges_e": {"Mg": 1.61, "Pt": -1.67, "Zn": 0.07}, "charges_of_unlike_sites_e": {"Pt1": -1.49, "Pt2": -1.86, "Zn1": -0.12, "Zn2": 0.26}, "mean_basin_volumes_Å3": {"Mg": 5.3, "Pt": 25.6, "Zn": 14.7}}, "ground_state": {"method": "r²SCAN", "program": "our DFT code", "energy_above_hull_meV_per_atom": 49, "magnetic_order": "none"}, "notes_on_the_results": {"notes": ["The remaining notes are on the crystal's structure and ground state.", "The crystal lies 49 meV per atom above another structure of this formula, one built by analogy with a form of MgCoZn, in space group Imma."]}, "run_times": {"this_property": ["Our DFT code, r²SCAN single point with Bader charges (6 atoms, 972 k-points): 68 s on 4 vCPUs (Intel Xeon)."]}}